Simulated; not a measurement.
{"stack_from_the_bottom_up": "Ru(0001) | Al3Li(111)", "subject": "The electrical resistance and the adhesion of a clean, sharp join of two conductors, as at the floor of a via in a chip's wiring.", "series": ["Sharp joins with Ru(0001) (what changes is the other conductor, and with it the match of the lattices)", "Sharp joins with Al3Li(111) (what changes is the other conductor, and with it the match of the lattices)"], "method": {"structure": "Plane-wave PAW r²SCAN in our DFT code, at 0 K, with a smooth cutoff centred on 450 eV and no spin–orbit coupling. The slab has 40 atoms and 27 Å², with vacuum beyond it and a dipole correction. Its crystals share one plane lattice, at which each bulk was relaxed along the normal. Each lead's outer planes keep that bulk's spacing, and the upper ones move as one block. The rest was relaxed with 28 k-points in the plane and 0.2 eV of Gaussian smearing, without spin.", "search": "The learned potentials PET-MAD-XS and PET-MAD proposed forms, in 360 relaxations and short anneals. Those varied each crystal's translation and twin, and the number of each lead's atoms at its face (by whole formula units), which come from or go to its bulk. 2 of 2 independent searches ended within 0.01 J/m² of PET-MAD's lowest. r²SCAN relaxed 5 forms, and the lowest that kept both leads' crystals whole is given. The faces, their terminations and orientation, and the repeat were chosen, and not searched. The interfaces were kept sharp, so mixing and reaction weren't tried.", "resistance": "Landauer transmission at zero bias between two semi-infinite perfect crystals, from plane-wave PAW DFT in our DFT code, in r²SCAN, PBEsol and LAK (the meta-GGA of Lebeda, Aschebrock and Kümmel), all on one structure. The junction's potential comes from a slab of 76 atoms, with about 15 Å or more of each crystal, k-points that span 38 Å or more, a Gaussian smearing of 0.1 eV and no search for lower electronic states. Each crystal's potential comes from a bulk run of its own. The plane waves fade out smoothly around 450 eV in r²SCAN, 360 eV in PBEsol and 570 eV in LAK. The conductance per area, G, is averaged over the electrons' energies at 300 K, with the atoms at rest, and is summed over 202 inequivalent k-points in r²SCAN, on a fixed mesh of 20×20. With G₁ and G₂ the perfect crystals' ballistic conductances, the specific resistance is 1/G − (1/G₁ + 1/G₂)/2, a formula that takes the arriving electrons' directions to be randomised. 1 fΩ m² is 10⁻¹⁵ Ω m².", "adhesion": "The work of adhesion parts two materials. A bare lead is left with a perfect, pure face, for which any atoms come from or go to its bulk. Each half keeps the stack's plane lattice, and was shaken and relaxed by r²SCAN, with no search for reconstructions. The energies are single points with 66 k-points and 0.15 eV of smearing, extrapolated to none, each with a search for lower electronic states, which tries other magnetic orders in r²SCAN only. PBEsol and RPBE use r²SCAN's structures, scaled evenly to their own mean volume of the two leads."}, "checks_and_errors": {"resistance": "This method missed its lab check. On sharp joins of 27 pairs of elemental metals, the main method differed from the resistances measured in cold, mostly sputtered multilayers by a factor of 1.8 on average, with 16 too high, and several off by over threefold. A magnet counted by a quarter of the sum of its two spins' resistances. Without the 4 pairs that mix most in those samples the mean factor was 1.6. Where two pairs' measurements differ by over 75%, it ordered them rightly 83% of the time. Through a layer of h-BN it was many orders of magnitude under the one measurement, whose transferred sheet may not have been in clean contact. We found no usable measurement for a conducting liner, a residue or a compound's join. As a second code, SIESTA with TBtrans repeated 88 of our smaller junctions in PBEsol, on the same structures and by the same formula. Of those, 53 had a liner or residue, and 81 were drawn at random. It gave no result on 2 more. It hadn't finished 2 more. Our DFT code's whole resistance differed from SIESTA's by a median 1.9%, and by at most 17%.", "adhesion": "Works of adhesion missed our lab check, on 12 similar pairs, nearly all with Cu. Clean cells at 0 K differed from the measurements, most of which were made hot, by 99% of their size on average (10 too high).", "our_tests_of_these_stacks": "In 12 stacks, longer leads with refined k-points moved the resistance by under 4%, but by 9% through graphene. In eight, denser k-points moved the work by under 1%. Relaxing 4 Å more of each lead moved the work by up to 3%, and the resistance by up to 4% in six joins and by 5, 9 and 21% through three crystalline films. In 12 joins drawn at random, a search of twice the effort from another seed found a form over 0.01 J/m² lower once, by 0.02 J/m². Another orientation can change both values far more. ", "limits": "A real join is often rough, mixed or contaminated. A small repeat has no widely spaced misfit dislocations, and fixes the crystals' orientation and strain."}, "layers_in_r²SCAN": {"lower Ru": {"crystal": "hcp", "surface_cells": 4, "principal_strains_in_the_plane_percent": [2.3, 2.3], "strain_along_the_normal_percent": -1.2}, "upper Al3Li": {"crystal": "L12", "surface_cells": 1, "principal_strains_in_the_plane_percent": [-2.2, -2.2], "strain_along_the_normal_percent": 1.3, "least_angle_between_its_closest_rows_and_those_of_the_crystal_below_deg": 0}, "atoms_added_to_the_lower_and_the_upper_lead's_perfect_face": [0, 0]}, "resistance": {"by_method": {"r²SCAN": {"specific_resistance_fOhm_m2": 1.41, "conductance_per_fOhm_m2": 0.447, "perfect_crystal's_ballistic_conductance_per_fOhm_m2": {"lower Ru": 1.67, "upper Al3Li": 0.939}, "percent_of_channels_reflected": {"lower Ru": 73.2, "upper Al3Li": 52.4}, "percent_that_must_reflect_for_want_of_a_channel_at_the_same_wavevector_of_this_cell": {"lower Ru": 45.0, "upper Al3Li": 2.0}, "change_in_the_resistance_on_every_other_k_point_percent": 1.0}, "PBEsol": {"specific_resistance_fOhm_m2": 1.34, "conductance_per_fOhm_m2": 0.4621, "perfect_crystal's_ballistic_conductance_per_fOhm_m2": {"lower Ru": 1.66, "upper Al3Li": 0.954}, "percent_of_channels_reflected": {"lower Ru": 72.2, "upper Al3Li": 51.6}, "percent_that_must_reflect_for_want_of_a_channel_at_the_same_wavevector_of_this_cell": {"lower Ru": 44.0, "upper Al3Li": 2.0}, "change_in_the_resistance_on_every_other_k_point_percent": -0.4}, "LAK": {"specific_resistance_fOhm_m2": 1.47, "conductance_per_fOhm_m2": 0.4328, "perfect_crystal's_ballistic_conductance_per_fOhm_m2": {"lower Ru": 1.67, "upper Al3Li": 0.923}, "percent_of_channels_reflected": {"lower Ru": 74.1, "upper Al3Li": 53.1}, "percent_that_must_reflect_for_want_of_a_channel_at_the_same_wavevector_of_this_cell": {"lower Ru": 46.0, "upper Al3Li": 2.0}, "change_in_the_resistance_on_every_other_k_point_percent": 2.7}}, "range_across_methods_as_percent_of_their_mean": 9.3, "what_it_adds_to_a_via_of_10_by_10_nm_in_r²SCAN_ohm": 14.1, "specific_resistance_if_the_join_scattered_every_electron_at_random_from_r²SCAN's_leads_fOhm_m2": 0.832}, "adhesion": {"lower Ru | upper Al3Li": {"work_of_adhesion_J_m2": {"r²SCAN": 4.36, "PBEsol": 4.51, "RPBE": 3.7}, "work_functions_of_the_parted_faces_in_r²SCAN_eV": {"lower half": 4.86, "upper half": 3.98}}}, "other_low_forms": [{"r²SCAN_energy_over_the_given_form_J_m2": 0.007, "r²SCAN_specific_resistance_fOhm_m2": 1.46}], "with_copper_for_comparison": {"Cu(111) | Ru(0001)": {"specific_resistance_fOhm_m2": {"r²SCAN": 1.05, "PBEsol": 1.06, "LAK": 1.04}, "work_of_adhesion_J_m2": {"r²SCAN": 3.33, "PBEsol": 3.56, "RPBE": 2.57}}, "Cu(111) | Al3Li(111)": {"specific_resistance_fOhm_m2": {"r²SCAN": 0.475, "PBEsol": 0.447, "LAK": 0.504}, "work_of_adhesion_J_m2": {"r²SCAN": 2.39, "PBEsol": 2.52, "RPBE": 1.83}}}, "bonds_and_charges_in_r²SCAN": {"lower Ru | upper Al3Li": {"spacing_of_the_two_first_layers_A": 2.05, "their_ranges_of_heights_A": [0.05, 0.14], "pairs_of_the_two_materials": {"Ru-Li": {"shortest_A": 2.68, "within_3.28_A": {"per_nm2": 11.3, "mean_A": 2.68}}, "Ru-Al": {"shortest_A": 2.55, "within_3.19_A": {"per_nm2": 33.9, "mean_A": 2.57}}}, "atoms_at_the_interface": {"lower Ru": {"Ru": {"atoms": 4, "mean_bader_charge_e": -0.94}}, "upper Al3Li": {"Li": {"atoms": 1, "mean_bader_charge_e": 0.83}, "Al": {"atoms": 3, "mean_bader_charge_e": 0.96}}}}, "the leads' deeper relaxed planes": {"lower Ru": {"Ru": {"atoms": 8, "mean_bader_charge_e": 0.01}}, "upper Al3Li": {"Li": {"atoms": 2, "mean_bader_charge_e": 0.84}, "Al": {"atoms": 6, "mean_bader_charge_e": -0.28}}}, "net_bader_charge_e_per_nm2": {"lower Ru": -13.9, "upper Al3Li": 13.9}}, "structure": {"about": "The relaxed slab. Its first 8 atoms and its next 8 are perfect crystal, which the lower and the upper lead continue.", "cell_A": [[5.5333, 0.0, 0.0], [-2.7667, 4.792, 0.0], [0.0, 0.0, 33.0]], "atoms_A": [["Ru", 0.0, 0.0, 8.604], ["Ru", -1.383, 2.396, 8.604], ["Ru", 2.767, 0.0, 8.604], ["Ru", 1.383, 2.396, 8.604], ["Ru", -1.383, 3.993, 6.5], ["Ru", 0.0, 1.597, 6.5], ["Ru", 1.383, 3.993, 6.5], ["Ru", 2.767, 1.597, 6.5], ["Li", 4.113, 2.363, 23.921], ["Al", 1.346, 2.363, 23.921], ["Al", -0.037, 4.759, 23.921], ["Al", 2.73, 4.759, 23.921], ["Li", 1.346, 3.961, 26.261], ["Al", -1.42, 3.961, 26.261], ["Al", -0.037, 1.565, 26.261], ["Al", 2.73, 1.565, 26.261], ["Ru", -1.382, 3.979, 14.875], ["Ru", -0.014, 1.609, 14.876], ["Ru", 1.383, 3.997, 14.928], ["Ru", 2.783, 1.61, 14.876], ["Ru", 0.008, 0.005, 12.812], ["Ru", -1.383, 2.398, 12.802], ["Ru", 2.761, 0.006, 12.811], ["Ru", 1.385, 2.389, 12.812], ["Ru", -1.382, 3.999, 10.704], ["Ru", 0.005, 1.598, 10.705], ["Ru", 1.385, 3.995, 10.722], ["Ru", 2.766, 1.598, 10.705], ["Li", -1.385, 2.397, 17.04], ["Al", 1.384, 2.38, 16.9], ["Al", 2.751, 0.01, 16.901], ["Al", 0.014, 0.008, 16.901], ["Li", 1.372, 3.991, 19.258], ["Al", -1.391, 4.004, 19.267], ["Al", -0.001, 1.588, 19.268], ["Al", 2.744, 1.585, 19.266], ["Li", 1.359, 0.782, 21.577], ["Al", 4.126, 0.782, 21.596], ["Al", 2.744, 3.18, 21.597], ["Al", -0.024, 3.181, 21.598]]}, "run_times": ["r²SCAN relaxation of a bulk crystal, in our DFT code (2 atoms): 7 s on 8 vCPUs (AMD EPYC).", "r²SCAN relaxation of a bulk crystal, in our DFT code (4 atoms): 7 s on 16 vCPUs (AMD EPYC).", "r²SCAN relaxation of the bulk crystals on their common plane lattice, in our DFT code (4 atoms): 36 s on 16 vCPUs (Intel Xeon).", "search for the stack's forms with the learned potentials PET-MAD-XS and PET-MAD, 2 runs (40 atoms): 159 to 192 s each on 16 vCPUs (AMD EPYC, Intel Xeon).", "r²SCAN relaxation of the stack, in our DFT code, 5 runs (40 atoms): 84 to 192 s each on 16 vCPUs (Intel Xeon).", "r²SCAN single point, in our DFT code, 4 runs (20 to 40 atoms): 86 to 808 s each on 16 vCPUs (AMD EPYC, Intel Xeon).", "r²SCAN relaxation of one of the parted halves, in our DFT code, 2 runs (20 atoms): 15 to 38 s each on 16 vCPUs (AMD EPYC 9755, Intel Xeon).", "PBEsol relaxation of a bulk crystal, in our DFT code (2 atoms): 10 s on 8 vCPUs (AMD EPYC).", "PBEsol relaxation of a bulk crystal, in our DFT code (4 atoms): 10 s on 16 vCPUs (Intel Xeon 6975P-C).", "PBEsol single point, in our DFT code, 3 runs (20 to 40 atoms): 26 to 177 s each on 16 vCPUs (AMD EPYC, Intel Xeon).", "RPBE relaxation of a bulk crystal, in our DFT code (2 atoms): 7 s on 8 vCPUs (AMD EPYC).", "RPBE relaxation of a bulk crystal, in our DFT code (4 atoms): 19 s on 16 vCPUs (Intel Xeon).", "RPBE single point, in our DFT code, 3 runs (20 to 40 atoms): 62 to 254 s each on 16 vCPUs (AMD EPYC, Intel Xeon).", "r²SCAN transmission in our DFT code, 2 runs (76 atoms): 33 to 48 s each on one H100.", "PBEsol transmission in our DFT code (76 atoms): 30 s on one H100.", "LAK transmission in our DFT code (76 atoms): 36 s on one H100."]}